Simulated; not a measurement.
{"material": "amorphous Si₆₅N₃₅ at 2.564 g/cm³", "nominal_atomic_percent": {"N": 35.0, "Si": 65.0}, "how_its_cells_were_made": "Learned potentials (NEPs) cooled 6 melts of about 99 atoms (starting temperature 3300 to 3500 K) at 5.8 to 24 K/ps, at the stated density. Of several coolings of each, the amorphous one of lowest energy was annealed by the learned potential PET-MAD. The amorphous ones were 6 from NEP89. VASP, in r²SCAN+rVV10 without spin, then relaxed each glass's atoms at 0 K. Springs hindered gas molecules from forming while it was hot. The density is an input. So fast a quench leaves far more dangling bonds than a real film has, and the composition may really crystallise or unmix.", "cell": "Number 4 of 6. One cell's values scatter about the glass's.", "atoms_in_the_cell": {"N": 34, "Si": 64}, "structure": {"method": "A learned potential's quench, last relaxed in r²SCAN+rVV10 by our DFT code.", "cubic_cell_side_angstrom": 11.377, "positions_angstrom": {"N": [[5.03, 2.22, 5.07], [5.87, 3.24, 0.51], [3.08, 0.67, 6.69], [4.53, 11.04, 9.24], [9.12, 10.96, 10.17], [2.81, 1.85, 9.39], [1.4, 4.1, 2.33], [10.65, 1.3, 5.31], [10.7, 3.97, 9.43], [7.75, 3.82, 9.62], [8.72, 5.53, 7.83], [9.56, 11.16, 7.28], [1.26, 5.58, 6.6], [3.08, 4.07, 0.13], [7.65, 1.31, 5.65], [2.04, 4.54, 9.05], [5.47, 1.26, 7.63], [11.28, 1.18, 9.0], [4.88, 3.67, 9.35], [4.04, 3.37, 2.65], [9.13, 8.24, 9.19], [0.71, 2.99, 7.08], [0.5, 5.46, 11.35], [6.53, 3.68, 7.05], [0.3, 6.84, 8.94], [11.24, 3.9, 4.6], [10.91, 8.18, 11.34], [0.01, 9.75, 9.02], [2.11, 2.46, 4.7], [9.26, 5.92, 10.65], [6.76, 1.28, 10.1], [9.27, 2.65, 7.47], [7.15, 10.39, 8.43], [3.5, 3.54, 6.91]], "Si": [[8.06, 3.91, 7.9], [1.44, 0.82, 9.79], [4.93, 4.27, 7.69], [8.39, 7.83, 3.08], [0.48, 2.55, 5.42], [2.47, 0.64, 2.18], [6.13, 0.27, 8.86], [9.09, 9.7, 6.41], [7.15, 0.04, 4.43], [0.56, 9.35, 0.83], [1.78, 9.86, 9.15], [6.81, 2.58, 1.87], [6.87, 0.2, 1.97], [8.1, 9.61, 9.69], [4.52, 4.12, 1.12], [6.58, 7.96, 1.57], [10.85, 2.71, 8.27], [9.26, 4.17, 10.47], [10.69, 1.68, 2.07], [4.54, 11.33, 1.4], [2.92, 7.15, 1.47], [10.81, 8.24, 9.61], [10.81, 0.17, 3.96], [8.95, 2.55, 0.84], [4.46, 10.22, 10.77], [11.12, 3.93, 2.89], [2.44, 2.84, 2.98], [1.74, 10.6, 3.91], [0.54, 5.23, 9.65], [2.81, 8.59, 7.41], [8.09, 0.7, 11.09], [6.24, 2.08, 6.34], [10.31, 11.14, 8.85], [9.0, 10.01, 4.09], [5.3, 7.38, 5.49], [3.42, 2.17, 5.8], [9.24, 1.27, 6.4], [7.48, 6.68, 4.88], [0.97, 7.15, 7.33], [4.57, 6.72, 7.6], [3.83, 0.9, 8.25], [9.99, 6.15, 2.55], [1.86, 5.07, 0.96], [5.48, 9.67, 2.71], [1.52, 8.52, 2.82], [8.44, 6.61, 9.21], [1.94, 4.19, 7.36], [3.21, 10.46, 5.84], [10.53, 6.53, 0.39], [6.29, 3.01, 10.21], [9.27, 6.12, 6.27], [0.04, 7.27, 4.03], [10.59, 8.03, 6.09], [11.35, 5.41, 5.41], [3.19, 3.51, 9.88], [5.06, 6.26, 1.92], [5.39, 3.3, 3.73], [5.62, 5.57, 4.07], [0.74, 0.38, 0.66], [5.44, 9.81, 5.15], [6.9, 9.16, 7.18], [6.31, 8.79, 10.83], [2.61, 8.88, 11.14], [6.31, 7.46, 8.89]]}}, "density": {"method": "It's an input.", "g_per_cm3": 2.56}, "pressure": {"method": "The static pressure at that density, in r²SCAN+rVV10 by our DFT code.", "known_error": "It was within 1.5 GPa of VASP's in 19 films. It depends on the quench, and isn't a prediction of a deposited film's stress.", "gpa": -2.3}, "thermal_conductivity": {"method": "Calculated by the harmonic theory of Allen and Feldman, in r²SCAN+rVV10 without spin, by our plane-wave PAW DFT code. That relaxed the cell's atoms again at its volume, to 0.003 eV/Å, and found its force constants by perturbation theory, at 500 eV and the k-point (¼, ¼, ¼). They were interpolated to 4×4×4 wavevectors. The long-ranged forces of the Born charges are left out in this cell, where the filled and empty levels at that k-point, which may be a defect's, lie within 0.5 eV, and the levels there are smeared by 0.05 eV. A mode's diffusivity sums its couplings to the others by the heat flux, and we gave that sum's delta function a Gaussian's standard deviation of 1.4 meV, which is four spacings of the lower half of the modes. The modes have Bose–Einstein statistics, and the structure is frozen at every temperature. Anharmonicity, the long free paths of sound waves, any electrons' heat and a film's interfaces are left out.", "known_error": "It failed its check, and can read far too low. For 17 films of silicon nitride, silicon and carbon at room temperature, it gave a median 0.7 of the measured value, and 0.4 to 1.0 for eight in ten. It told them apart no better than one constant does. Hydrogenated silicon came out at a third of the measured value, and a bulk diamond-like carbon at under a tenth. Three carbon films read 0.8 to 1.5 at room temperature, and 0.4 to 0.9 at 100 K.", "cautions": ["Some of these results are doubtful; see the notes after them."], "at_300_k_w_per_m_k": 0.964, "along_x_y_and_z_at_300_k_w_per_m_k": [1.01, 0.919, 0.964], "by_temperature_w_per_m_k": {"100 K": 0.441, "150 K": 0.657, "200 K": 0.802, "250 K": 0.898, "300 K": 0.964, "400 K": 1.04, "500 K": 1.09, "600 K": 1.11}, "notes_on_the_results": {"cautions": ["In this cell, halving or doubling the Gaussian changes the value at 100 K by 16%."]}}, "run_times": ["r²SCAN+rVV10 relaxation, perturbation theory and Allen–Feldman sums in our DFT code (98 atoms): 609 s on 16 vCPUs (AMD EPYC)."]}